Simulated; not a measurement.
{"formula": "K2Cd(SeO3)2", "space_group": "R-3m", "property": "effective masses", "method": {"name": "r²SCAN without spin–orbit coupling or phonons, as the bare bands' conductivity masses, averaged over each edge's carriers at 300 K", "program": "The DFT code and BoltzTraP2 26.3.1", "known_error": "We have no test on bands as narrow as its holes', whose masses depend strongly on the functional, and whose real carriers often hop as small polarons, while in our tests the electrons' masses of 12 semiconductors were 8% off HSE06's."}, "notes": ["A carrier's mass is the harmonic mean over directions.", "The distance to the next band is the least at one k-point, among the states within 0.1 eV of the edge.", "Coordinates of k are in the reciprocal axes of the conventional cell.", "The remaining notes are on the crystal's structure and ground state.", "The gap in r²SCAN is typically 20 to 30% too narrow, by our tests."], "structure": {"cell": {"a": 5.699, "c": 18.914}, "sites": [["K", "6c", 0, 0, 0.196], ["Cd", "3a", 0, 0, 0], ["Se", "6c", 0, 0, 0.3762], ["O", "18h", 0.1561, 0.8439, 0.5861]], "relaxed_in": "r²SCAN", "starting_structure": "a measured one from the Crystallography Open Database"}, "values": {"electron_mass_mₑ": 0.76, "electron_masses_by_direction_mₑ": {"in the ab plane": 0.62, "along c": 1.4}, "electron_density_of_states_mass_mₑ": 0.78, "effective_density_of_conduction_states_at_300_K_per_cm3": 1.7e+19, "conduction_bottom_at": "Γ", "distance_to_the_next_conduction_band_eV": 0.48, "hole_mass_mₑ": 9.1, "hole_masses_by_direction_mₑ": {"in the ab plane": 6.5, "along c": 42}, "hole_density_of_states_mass_mₑ": 18, "effective_density_of_valence_states_at_300_K_per_cm3": 1.8e+21, "valence_top_at": "near k = (0.34, 0.31, 0.26)", "distance_to_the_next_valence_band_eV": 0.22}, "ground_state": {"method": "r²SCAN", "program": "dft", "energy_above_hull_meV_per_atom": 0, "magnetic_order": "none"}, "run_times": {"this_property": ["r²SCAN single point with band energies, 3 runs (11 atoms, 4×4×4 k-mesh): from 6 s (bands at 1 k-point) to 12 s (bands at 60 k-points) on 4 vCPUs (AMD EPYC), summing to 27 s.", "r²SCAN single point with band energies, 3 runs (11 atoms, 4×4×4 k-mesh): from 7 s to 12 s (both of those: bands at 320 k-points) on 16 vCPUs (AMD EPYC), summing to 27 s.", "BoltzTraP2, band interpolation and Boltzmann transport (11 atoms, 6 bands, 283 irreducible k-points): 7 s on 4 vCPUs (Intel Xeon).", "Together these used 9.5 vCPU-minutes."]}}